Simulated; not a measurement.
{"formula": "YMg2GeN", "space_group": "P4/mmm", "property": "relaxed structure and formation energy", "method": {"name": "r²SCAN", "program": "dft", "known_error": "On compounds other than oxides and halides in our tests, it missed measured formation enthalpies by 0.06 eV per atom and volumes by 1.6% on average. Its competing phases and elements may have used any of our builds. Put on one zero, their energies agreed within 0.13 meV per atom in nine of ten, but about one magnetic run in fifty ended in another state."}, "notes": ["A learned potential took the relaxation's first steps, and DFT finished it. No distortion of lower symmetry was looked for, except any that an order of spins or orbitals brings, so the crystal may be unstable against one.", "The hull is built from a list of measured and predicted phases of these elements, in the same method. Most of those were relaxed by a learned potential and then loosely by DFT, which in a few left the potential's cell as it was.", "In our tests the cohesive energies of 22 transition metals missed by 0.4 eV per atom on average, and a compound carries its elements' errors in proportion.", "Our list of phases has no other structure of this formula, so none was compared."], "caution": "Some of these results are doubtful; see the notes after them.", "structure": {"cell": {"a": 4.258, "c": 4.722}, "sites": [["Y", "1a", 0, 0, 0], ["Mg", "2e", 0, 0.5, 0.5], ["Ge", "1c", 0.5, 0.5, 0], ["N", "1b", 0, 0, 0.5]], "relaxed_in": "r²SCAN", "before_relaxation": {"source": "a calculated one from the Alexandria database", "space_group": "P4/mmm", "cell": {"a": 4.281, "c": 4.769}, "sites": [["Y", "1a", 0, 0, 0], ["Mg", "2e", 0, 0.5, 0.5], ["Ge", "1c", 0.5, 0.5, 0], ["N", "1b", 0, 0, 0.5]]}}, "values": {"formation_energy_eV_per_atom": -0.919, "energy_above_hull_meV_per_atom": 76, "cohesive_energy_eV_per_atom": 4.16, "band_gap_eV": 0.0, "states_at_fermi_level_per_eV_per_atom": 0.03, "unenhanced_sommerfeld_coefficient_mJ_per_K2_per_mol_of_atoms": 0.08, "density_g_per_cm3": 4.35, "volume_Å3_per_atom": 17.12, "magnetic_order": "none", "dimensions_of_bonding": 3, "is_polar": false, "nearest_neighbours_Å": {"Mg–N": 2.13, "Y–N": 2.36, "Y–Ge": 3.01}, "neighbours": {"Y": "2 N at 2.36 Å (180° apart), 4 Ge at 3.01 Å and 8 Mg at 3.18 Å", "Mg": "2 N at 2.13 Å (180° apart), 4 Mg at 3.01 Å, 4 Y at 3.18 Å and 4 Ge at 3.18 Å", "Ge": "4 Y at 3.01 Å and 8 Mg at 3.18 Å [cuboctahedron]", "N": "4 Mg at 2.13 Å and 2 Y at 2.36 Å [NMg₄Y₂ octahedron]"}, "lowest_mixture_of_other_formulas": [{"formula": "Mg2Ge", "space_group": "Fm-3m", "share_of_atoms": 0.6, "formation_energy_eV_per_atom": -0.351, "structure_is_from": "the Materials Project"}, {"formula": "YN", "space_group": "Fm-3m", "share_of_atoms": 0.4, "formation_energy_eV_per_atom": -1.959, "structure_is_from": "the Materials Project"}], "energy_above_that_mixture_meV_per_atom": 76}, "notes_on_the_results": {"notes": ["The states at the Fermi level are averaged over about 0.1 eV. Its bands overlap so little that this average may be what gives it most of them, so they and the Sommerfeld coefficient are only rough.", "The formation energy is relative to hcp Y (ferromagnetic in r²SCAN, unlike the real metal; the moments lower that metal by about 40 meV per Y atom), hcp Mg, diamond Ge and N₂ molecules.", "No moments survive from a start with parallel spins.", "It has no gap, as the valence and conduction bands overlap, by at least 0.19 eV.", "Its bands, in r²SCAN, touch or overlap only slightly, and that functional can close a real gap."]}, "run_times": {"relaxation_and_ground_state": ["The learned potential PET-MAD, first guess at the structure, which DFT may not use (5 atoms): 14 s on 4 vCPUs (AMD EPYC).", "r²SCAN single point, 4 runs (5 atoms): from 6 s (96 k-points, spin-polarised) to 10 s (1,008 k-points) on 4 vCPUs (AMD EPYC), summing to 30 s.", "r²SCAN relaxation (5 atoms, 432 k-points, 4 steps): 12 s on 4 vCPUs (AMD EPYC).", "r²SCAN single point with band energies, 3 runs (5 atoms, 490 k-points): from 7 s (bands at 6 k-points) to 10 s (bands at 242 k-points) on 4 vCPUs (AMD EPYC), summing to 25 s.", "r²SCAN single point with band energies (5 atoms, 490 k-points, bands at 738 k-points): 7 s on 16 vCPUs (AMD EPYC).", "Together these used 7.3 vCPU-minutes."]}}